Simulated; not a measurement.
{"formula": "ScMn3C2", "space_group": "Amm2", "property": "magnetic ground state among collinear orders", "method": {"name": "r²SCAN", "program": "dft", "known_error": "On metals of V to Ni other than oxides and halides in our tests, it told rightly whether a magnet has a net moment or is an antiferromagnet in 82 of 96, made strong magnets' net moments 14% too large on average, and gave moments to 13 of 22 that have no magnetic order. Its competing phases and elements may have used any of our builds. Put on one zero, their energies agreed within 0.13 meV per atom in nine of ten, but about one magnetic run in fifty ended in another state."}, "notes": ["The moments are spins alone, and a site's is that within a sphere whose radius is about 0.4 of its atom's shortest bond.", "A label such as Mn1 counts that element's sites, in the structure's order.", "Moments that are too large can reverse the polarisation's sign, as they do in iron.", "In our tests r²SCAN made most magnetic metals' net moments too large, a few by over half. A weak moment can be several times too large, and even a large one may not be real."], "caution": "Some of these results are doubtful; see the notes after them.", "values": {"magnetic_order": "ferromagnetic", "kind_of_order_is_decided_in_this_method": true, "net_moment_μB_per_formula_unit": 6.81, "magnetisation_T": 1.13, "site_moments_μB": {"Sc": -0.2, "Mn1": 2.52, "Mn2": 2.24, "C1": -0.24, "C2": -0.2}, "spin_polarisation_at_fermi_level_percent": -10, "list_of_orders": [{"order": "parallel spins", "energy_meV_per_magnetic_atom": 0}, {"order": "spins opposed in half of the Mn2–Mn2 pairs at 2.52 Å, 1/4 of the Mn1–Mn2 pairs at 2.84 Å, 1/4 at 2.98 Å and half of the Mn1–Mn1 pairs at 2.99 Å", "energy_meV_per_magnetic_atom": 32}, {"order": "spins opposed in none of the Mn2–Mn2 pairs at 2.52 Å, none of the Mn1–Mn2 pairs at 2.84 Å, all at 2.98 Å and none of the Mn1–Mn1 pairs at 2.99 Å", "energy_meV_per_magnetic_atom": 73}, {"order": "spins opposed in all of the Mn2–Mn2 pairs at 2.52 Å, half of the Mn1–Mn2 pairs at 2.84 Å, half at 2.98 Å and all of the Mn1–Mn1 pairs at 2.99 Å", "energy_meV_per_magnetic_atom": 99}]}, "structure": {"cell": {"a": 2.992, "b": 6.404, "c": 7.335}, "sites": [["Sc", "2a", 0, 0, 0], ["Mn", "2a", 0, 0, 0.4066], ["Mn", "4e", 0.5, 0.1964, 0.7127], ["C", "2a", 0, 0, 0.6821], ["C", "2b", 0.5, 0, 0.2337]], "relaxed_in": "r²SCAN", "starting_structure": "a calculated one from the Alexandria database"}, "ground_state": {"method": "r²SCAN", "program": "dft", "energy_above_hull_meV_per_atom": 92}, "notes_on_the_results": {"notes": ["By their coarse meshes of k-points, the list's energies can be several meV off.", "The polarisation is averaged over about 0.1 eV, and is negative since it favours the minority spin.", "This is the lowest state found from 16 collinear starts. The list's distances and energies, per Mn, are from rougher runs with fewer k-points, on the structure relaxed from parallel spins. With the two compared states relaxed and with the full k-points, the best other state lies 14.6 meV per Mn higher. The best other state turns over less often than the simplest orders do, as with two layers up and two down, or unevenly, as with one spin in four. Against parallel spins, the lowest of the simplest lies at +56 meV per Mn with the full k-points. The list leaves out further states, from +82 up."]}}